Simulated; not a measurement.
{"formula": "Zr3RuO", "space_group": "Cmcm", "property": "electric field gradients and quadrupole couplings", "method": {"name": "r²SCAN", "program": "dft", "known_error": "In our tests on 74 crystals, 83 quadrupole couplings of various elements lay typically 10% from the measured ones, and within 25% four times in five, though small ones can be far off."}, "notes": ["The gradients are for atoms at rest. Vzz is the tensor's principal value of largest size. A coupling is the size of eQVzz/h, for the isotope's tabulated quadrupole moment Q (Stone, IAEA, INDC(NDS)-0833, 2021). A site's number counts its element's sites in the structure's order."], "caution": "Some of these results are doubtful; see the notes after them.", "values": {"sites": {"Zr1": {"Vzz_1e21_V_per_m2": -7.21, "asymmetry": 0.39, "isotope": "91Zr", "quadrupole_coupling_size_MHz": 30.7, "highest_NQR_line_MHz": 8.94}, "Zr2": {"Vzz_1e21_V_per_m2": -3.55, "asymmetry": 0.63, "isotope": "91Zr", "quadrupole_coupling_size_MHz": 15.1, "highest_NQR_line_MHz": 4.26}, "Ru": {"Vzz_1e21_V_per_m2": 11.6, "asymmetry": 0.82, "isotope": "101Ru", "quadrupole_coupling_size_MHz": 129, "highest_NQR_line_MHz": 35.2}, "O": {"Vzz_1e21_V_per_m2": -1.16, "asymmetry": 0.07, "Vzz_axis": "at 47° to its shortest bond (to Zr)", "isotope": "17O", "quadrupole_coupling_size_MHz": 0.717, "highest_NQR_line_MHz": 0.215}}}, "structure": {"cell": {"a": 3.296, "b": 11.431, "c": 8.915}, "sites": [["Zr", "4c", 0, 0.0573, 0.25], ["Zr", "8f", 0, 0.3645, 0.0596], ["Ru", "4c", 0, 0.7464, 0.25], ["O", "4a", 0, 0, 0]], "relaxed_in": "r²SCAN", "starting_structure": "a calculated one from the Open Quantum Materials Database"}, "ground_state": {"method": "r²SCAN", "program": "dft", "energy_above_hull_meV_per_atom": 50, "magnetic_order": "none"}, "notes_on_the_results": {"notes": ["Among the atoms of O, Vzz lies along 2 different directions.", "By Löwdin's projections, O's p orbital along the axis of Vzz holds 1.66 electrons, and the two across it 1.65 each on average. These counts move charge from anions to cations, so they compare only between sites with like neighbours, and to about 0.03 electron. In our tests an imbalance of under 0.2 electron followed the gradient poorly.", "At Zr1, Zr2 and Ru, a coarser mesh of k-points may change the gradient by up to a quarter, or by 0.04 × 10²¹ V/m² where it is small.", "Where the asymmetry is near 1, Vzz's sign and axis say little."]}, "run_times": {"this_property": ["r²SCAN single point with electric field gradients, 2 runs (10 atoms): 18 s (2,430 k-points) and 18 s (1,176 k-points) on 16 vCPUs.", "r²SCAN single point (10 atoms, 600 k-points): 34 s on 4 vCPUs (AMD EPYC).", "Together these used 12 vCPU-minutes."]}}